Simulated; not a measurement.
{"what": "The passage of one Pt atom through monolayer 1H-MoS₂ with a vacancy of one Mo and all its six S neighbours.", "series": ["Metals through monolayer 1H-MoS₂ with a vacancy of one Mo and all its six S neighbours (the metal changes)", "Pt through openings in monolayer 1H-MoS₂ (the opening changes)"], "method": "Plane-wave PAW DFT in our DFT code, with a smooth cutoff about 570 eV, Gaussian smearing of 0.01 eV, a dipole correction and a search for lower electronic states at each minimum and top. Structures, and every value that names no other method, are from r²SCAN+rVV10 on Γ alone, at its own lattice constant. The values of HSE06+rVV10, rev-vdW-DF2, RPBE are single points at those structures, and not their own minima or saddles. HSE06's rVV10 has our DFT code's own fitted damping. RPBE has no dispersion. Each value under energies includes the change that r²SCAN+rVV10 gave on a Γ-centred 3×3 k-mesh. The periodic cell is neutral, with one guest, and the sheet free-standing, with no substrate, metal film or field. Energies are static, with no zero-point or thermal terms, and with collinear spin and no spin–orbit coupling.", "search": "The learned potential PET-MAD-S 1.6 proposed the structures: it dropped the atom on up to ten spots of each face (or of one, where they're alike) and put it at 16 random places in the sheet, all within 3.8 Å of the defect's middle. The minima and tops given here were then relaxed in r²SCAN+rVV10, with every atom free and the cell fixed, the tops by a climbing elastic band. The atom was also dropped into the widest channel in r²SCAN+rVV10 itself. The path is the lowest over all those hops, which may be joined through copies by symmetry. Hops that looked far lower than the highest weren't climbed. No path was tried on which the atom stays behind in place of one of the sheet's, so a lower route may exist.", "lab_check": "The barriers are unchecked, as we found no measured one for a metal's passage through a known opening. Against related measurements, mostly on supported sheets or bulk crystals, r²SCAN+rVV10 missed two of our marks. Taking a top under the free atom's energy plus 0.3 eV as passable, it gave 4 of 5 reported outcomes (3 of them inferred with DFT's help), but not the only one that was blocked, Au at bilayer silica. For K on graphene it gave a binding 46% (0.46 eV) stronger, and a height just over 7% lower, than those on graphite, against marks of 25% and 7%. It met our marks on 6 bond lengths in graphene's holes (1.2% off on average; 4 are EXAFS fits of N-doped carbon powders) and on adatoms' sites and magnetism (5 of 6 right, but not Co's site).", "known_errors": "The search can miss a lower path or minimum. A second one, with other random starts and twice the effort, moved 5 of 58 random cases' barriers by over 0.1 eV: one down by 0.4 eV (53%), and four up by 8 to 14%. Another learned potential led DFT to a barrier over 0.1 eV lower in 2 of 27 (by 4 to 5%), and to such a deeper minimum in 1 of 28 (by 7% of its binding). Cells about twice as large moved 10 barriers by 0.05 eV on average (1.5% of their mean, but 45% of the smallest), and their binding energies by up to 7%, though the cases that depend most on the k-mesh weren't among them. In 4 cases VASP, on the same structures, differed by up to 0.02 eV in the barrier (at most 8%) and up to 0.13 eV in the binding energy (29% of that one).", "definitions": "A minimum counts if the guest has pulled none of the sheet's atoms from its place and lies within 4.6 Å of the defect's axis, or else only where no other was found. A landing is the lowest such one that an atom dropped from that side relaxed into, which can lie within the sheet, or at which the proposed paths stopped at over 2.1 Å from the middle on that side, if the way from there has the same top. A barrier is the path's top over that landing, so it leaves out the energy to get away again afterwards. The binding energy is the free atom's and the empty sheet's, less that of the deepest minimum that counts, which needn't lie on the path. A height is over the sheet's middle plane, as that lies about the atom. The solid metal is fcc Pt.", "empty_sheet": {"cell": "Mo26S48", "unstrained_lattice_constant_A": 3.172, "faces_are_alike": true, "widest_straight_channel_radius_to_the_nuclei_A": 3.09, "cell_moment_muB": {"r²SCAN+rVV10": 6.0, "HSE06+rVV10": 6.0, "rev-vdW-DF2": 6.0, "RPBE": 6.0}, "highest_filled_and_lowest_empty_level_from_the_upper_vacuum_eV": {"r²SCAN+rVV10": [-5.71, -5.42], "HSE06+rVV10": [-6.04, -5.33]}, "about": "This is the lowest form that was found from starts near the plain cut. One whose atoms have hopped to other sites could be lower.", "largest_move_as_the_opening_relaxed_A": 0.31}, "free_atom_moment_muB": {"r²SCAN+rVV10": 2.0, "HSE06+rVV10": 2.0, "rev-vdW-DF2": 2.0, "RPBE": 2.0}, "outcome": "From above the atom relaxes as far as it does from below, so no barrier was found on the way in. What holds it back is the depth of its minimum. In r²SCAN+rVV10 the opening holds the atom 4.8 eV more tightly than the perfect sheet does, so getting away costs more than passing.", "energies": {"barrier_from_above_eV": {"r²SCAN+rVV10": 0.0}, "binding_energy_eV": {"r²SCAN+rVV10": 7.94, "HSE06+rVV10": 7.25, "rev-vdW-DF2": 8.06, "RPBE": 7.02}, "deepest_minimum_over_the_solid_metal_eV": {"r²SCAN+rVV10": -1.83}, "deepest_minimum_over_an_adatom_on_the_perfect_sheet_eV": {"r²SCAN+rVV10": -4.83, "HSE06+rVV10": -4.36, "rev-vdW-DF2": -4.98, "RPBE": -4.88}}, "agreement": {"binding_energy": "The 4 functionals span 1.04 eV (13% of r²SCAN+rVV10's value), and agree on the sign."}, "landing_from_above": {"height_A": 0.0, "nearest_neighbours_A": {"Mo": [2.9, 2.9, 2.93, 2.94, 2.96, 2.96]}, "guest_hirshfeld_moment_muB": 0.0, "guest_bader_charge_e": -0.91, "largest_move_of_a_sheet_atom_A": 0.29, "cell_moment_muB": {"r²SCAN+rVV10": 0.0, "HSE06+rVV10": 0.0, "rev-vdW-DF2": 0.0, "RPBE": 0.0}, "highest_filled_and_lowest_empty_level_from_the_upper_vacuum_eV": {"r²SCAN+rVV10": [-5.86, -5.55], "HSE06+rVV10": [-6.13, -5.49]}}, "structures": {"about": "Cartesian positions in Å, from r²SCAN+rVV10, of the guest and of 24 of the sheet's atoms about its way.", "cell": [[14.276, 8.242, 0.0], [-14.276, 8.242, 0.0], [0.0, 0.0, 17.0]], "empty": ["Mo 3.09 -0.19 0.00", "S 4.68 -0.92 1.57", "S 4.68 -0.92 -1.57", "S -2.93 1.67 1.52", "S -2.93 1.67 -1.52", "Mo -1.41 2.75 0.00", "S -1.55 4.52 1.56", "S -1.55 4.52 -1.56", "Mo 1.41 2.75 0.00", "S 2.93 1.67 1.52", "S 2.93 1.67 -1.52", "S 1.55 4.52 1.56", "S 1.55 4.52 -1.56", "Mo -1.73 -2.60 0.00", "S 0.00 -3.36 1.51", "S 0.00 -3.36 -1.51", "Mo 1.73 -2.60 0.00", "S 3.16 -3.60 1.57", "S 3.16 -3.60 -1.57", "S -3.16 -3.60 1.57", "S -3.16 -3.60 -1.57", "S -4.68 -0.92 1.57", "S -4.68 -0.92 -1.56", "Mo -3.09 -0.19 0.00"], "landing_from_above": ["Pt -0.01 0.00 0.00", "Mo 2.93 -0.09 0.00", "S 4.60 -0.88 1.54", "S 4.60 -0.88 -1.54", "S -2.99 1.74 1.56", "S -2.99 1.74 -1.56", "Mo -1.44 2.58 0.00", "S -1.55 4.43 1.54", "S -1.55 4.43 -1.54", "Mo 1.39 2.58 0.00", "S 2.96 1.71 1.54", "S 2.97 1.71 -1.54", "S 1.53 4.42 1.54", "S 1.53 4.42 -1.54", "Mo -1.45 -2.52 0.00", "S 0.02 -3.46 1.56", "S 0.02 -3.46 -1.56", "Mo 1.52 -2.54 0.00", "S 3.06 -3.56 1.54", "S 3.06 -3.56 -1.54", "S -3.04 -3.54 1.52", "S -3.04 -3.54 -1.52", "S -4.58 -0.86 1.52", "S -4.58 -0.86 -1.52", "Mo -2.91 0.00 0.00"]}, "run_times": ["relaxation with r²SCAN+rVV10 in our DFT code (3 atoms): 6 s on 8 vCPUs (AMD EPYC).", "starting structures, relaxed by the learned potential PET-MAD-S 1.6 (74 atoms): 49 s on 4 vCPUs (AMD EPYC).", "r²SCAN+rVV10 relaxations in our DFT code, with searches for lower electronic states, 22 runs (74 to 75 atoms): 299 to 2,103 s each on 16 vCPUs (AMD EPYC).", "a search for resting places and paths, by the learned potential PET-MAD-S 1.6 (75 atoms): 217 s on 8 vCPUs (AMD EPYC).", "single points in our DFT code, with searches for lower electronic states, by r²SCAN+rVV10, rev-vdW-DF2, RPBE, 3 runs (1 to 75 atoms): 229 to 2,766 s each on 16 vCPUs (AMD EPYC).", "HSE06+rVV10 single point in our DFT code, started from r²SCAN+rVV10's, with searches for lower electronic states, 3 runs (1 to 75 atoms): 45 to 231 s each on one H200.", "r²SCAN+rVV10 relaxation of the solid metal in our DFT code (1 atoms): 10 s on 8 vCPUs (AMD EPYC)."]}